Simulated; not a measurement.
{"formula": "Sr4Al3Ge", "space_group": "Pmm2", "property": "magnetic moments under pressure", "method": {"name": "r²SCAN, from cells of slightly less and more volume with the shape and atoms relaxed, at 0 K", "program": "dft", "known_error": "In our tests of r²SCAN on three strongly magnetic metals, the net moment's fall with pressure was within 12% of the measured one in two of them, but three times too small in YFe₂, and in 29 crystals whose d ln m/d ln V was 1 or more, another meta-GGA found no magnetic order in half, and typically differed by a factor of two in the rest."}, "caution": "Some of these results are doubtful; see the notes after them.", "structure": {"cell": {"a": 4.436, "b": 4.83, "c": 12.078}, "sites": [["Sr", "1a", 0, 0, 0], ["Sr", "1b", 0, 0.5, 0.4967], ["Sr", "1c", 0.5, 0, 0.2766], ["Sr", "1d", 0.5, 0.5, 0.788], ["Al", "1a", 0, 0, 0.7001], ["Al", "1b", 0, 0.5, 0.1962], ["Al", "1c", 0.5, 0, 0.5838], ["Ge", "1d", 0.5, 0.5, 0.0724]], "relaxed_in": "r²SCAN", "starting_structure": "a calculated one from the Alexandria database"}, "values": {"log_moment_slope_with_log_volume": null, "hydrostatic_bulk_modulus_GPa": null}, "ground_state": {"method": "r²SCAN", "program": "dft", "energy_above_hull_meV_per_atom": 64, "magnetic_order": "ferromagnetic", "kind_of_order_is_decided_in_this_method": false}, "notes_on_the_results": {"notes": ["Under pressure the cell's shape doesn't follow smoothly, so the numbers that follow may be far off, and don't count as results. With 2% less and more volume (steps of 0.02 in ln V), and the shape and atoms relaxed, in the same magnetic order, the pressure changes by +0.66 and −0.63 GPa, which is a bulk modulus of 32.3 GPa. Each 1% of volume changes a by 0.26%, b by 0.43% and c by 0.31%. The integral of the spin density's size, which is 0.08 μB per atom, changes by −31.77% when squeezed and by +8.95% when stretched. Those make no single slope, as where the spin state changes. The squeezed side alone gives a d ln m/d ln V of 15.89 and the stretched side 4.48, and neither counts as a result.", "The remaining notes are on the crystal's structure and ground state.", "The magnetic order is undecided, since no order with opposed spins was tried. DFT often gives a metal weak moments that the real one lacks, so this one's may not be real."]}, "run_times": {"this_property": ["r²SCAN relaxation in a fixed cell, 10 runs (8 atoms, 336 k-points, spin-polarised): from 49 s to 3.4 min (both of those: 4 steps) on 16 vCPUs, summing to 20 min."]}}